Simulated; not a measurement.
{"formula": "KNaCuF6", "space_group": "P312", "property": "magnetic ground state among collinear orders", "method": {"name": "r²SCAN", "program": "dft", "known_error": "On insulators without a U in our tests, it told rightly whether a magnet has a net moment or is an antiferromagnet in 124 of 135, missed measured ordered moments by 0.4 μB on average, and gave an order to 9 of 22 that really have none. Its competing phases and elements may have used any of our builds. Put on one zero, their energies agreed within 0.13 meV per atom in nine of ten, but about one magnetic run in fifty ended in another state."}, "notes": ["The moments are spins alone, and a site's is that within a sphere whose radius is about 0.4 of its atom's shortest bond."], "caution": "Some of these results are doubtful; see the notes after them.", "structure": {"cell": {"a": 5.526, "c": 5.425}, "sites": [["K", "1a", 0, 0, 0], ["Na", "1d", "1/3", "2/3", 0.5], ["Cu", "1f", "2/3", "1/3", 0.5], ["F", "6l", 0.4001, 0.0595, 0.6926]], "relaxed_in": "r²SCAN", "starting_structure": "a calculated one from the Alexandria database"}, "values": {"magnetic_order": "ferromagnetic", "kind_of_order_is_decided_in_this_method": false, "net_moment_μB_per_formula_unit": 1.0, "magnetisation_T": 0.081, "site_moments_μB": {"Cu": 0.53, "F": [0.13, -0.03]}, "list_of_orders_from_another_structure_or_filling": [{"order": "spins opposed in all of the Cu–Cu pairs at 5.38 Å, none at 5.42 Å and half at 5.60 Å", "energy_meV_per_magnetic_atom": 0.0}, {"order": "parallel spins", "energy_meV_per_magnetic_atom": 0}, {"order": "spins opposed in all of the Cu–Cu pairs at 5.38 Å, all at 5.42 Å and half at 5.60 Å", "energy_meV_per_magnetic_atom": 0.0}, {"order": "spins opposed in none of the Cu–Cu pairs at 5.38 Å, all at 5.42 Å and none at 5.60 Å", "energy_meV_per_magnetic_atom": 0.1}]}, "ground_state": {"method": "r²SCAN", "program": "dft", "energy_above_hull_meV_per_atom": 39}, "notes_on_the_results": {"notes": ["By their coarse meshes of k-points, the list's energies can be several meV off.", "The runs in the list of orders had another structure, spin state or filling of the orbitals than the ground state, so their energies don't measure the coupling of its spins.", "The lowest orders that were compared lie within 1 meV per magnetic atom of each other, so in this method the crystal would order only below about 10 K, if at all, unless other pairs of spins couple more strongly.", "The magnetic order is undecided, since the lowest states are too close to rank with confidence. One of them has opposed spins and no net moment, and the values are for another.", "This is the lowest state found from 12 collinear starts. The list's distances and energies, per Cu, are from rougher runs with fewer k-points, on one structure close to the final one. With the two compared states relaxed and with the full k-points, the best other state lies within 0.1 meV per Cu of it. In the rougher runs, an opposed order at 0.0 meV per Cu has a gap in r²SCAN that is 0.05 eV wider than parallel spins'. The list leaves out further states, from +0.3 up.", "Parallel spins gain 92 meV per Cu on leaving the crystal's symmetry, under which the electrons share a degenerate level's orbitals equally. That comes from filling some of those orbitals rather than others, together with the distortion, and mostly from the filling if the atoms hardly move.", "A distortion to a lower symmetry strains the crystal by up to 2.8% and shifts atoms by up to 0.08 Å, which is averaged out in the structure that is given. Before that averaging, Cu has 6 F (2 at 1.75 and 4 at 1.86 Å).", "Without a U, the gap in r²SCAN of a compound with moments on an open d shell can be several times too narrow."]}}